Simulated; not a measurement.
{"material": "amorphous Al₈₉Si₁₁ oxynitride with 50% N", "nominal_atomic_percent": {"Al": 39.66, "N": 27.72, "O": 27.72, "Si": 4.9}, "how_its_cells_were_made": "The learned potential PET-MAD-S 1.6 cooled 6 melts of about 101 atoms (starting temperature 3500 to 4200 K) at 77 to 93 K/ps, with its pressure corrected to DFT's, to 45% of their starting temperature, and then to 300 K in a few ps. VASP, in r²SCAN+rVV10 without spin, then relaxed each glass's atoms and volume at 0 K. Springs kept the hot anions from pairing. So fast a quench leaves more disorder than a real glass has, and the composition may really crystallise or unmix.", "cell": "Number 3 of 6. One cell's values scatter about the glass's.", "atoms_in_the_cell": {"Al": 40, "N": 28, "O": 28, "Si": 5}, "structure": {"method": "A learned potential's quench, last relaxed in r²SCAN+rVV10 by our DFT code.", "cubic_cell_side_angstrom": 10.42, "positions_angstrom": {"Al": [[5.49, 1.93, 2.29], [0.95, 7.67, 1.33], [9.83, 6.68, 5.01], [5.09, 5.83, 4.81], [8.04, 3.23, 8.29], [1.41, 2.68, 6.29], [8.35, 8.56, 1.41], [9.19, 6.12, 9.74], [6.4, 10.01, 3.04], [0.01, 5.19, 7.57], [0.13, 3.18, 3.12], [3.79, 0.29, 3.54], [2.56, 10.29, 6.58], [1.13, 8.05, 8.51], [4.17, 2.0, 7.94], [2.59, 9.79, 9.79], [6.2, 7.0, 9.77], [10.16, 0.41, 7.72], [2.99, 3.45, 3.49], [5.33, 9.45, 0.51], [0.51, 0.05, 1.46], [1.45, 8.84, 4.15], [7.41, 7.35, 4.16], [9.89, 2.84, 9.86], [5.29, 9.96, 8.14], [8.2, 0.1, 9.5], [4.58, 8.58, 4.94], [8.67, 7.8, 7.6], [8.75, 2.07, 5.62], [2.54, 2.29, 0.45], [8.25, 4.56, 5.04], [3.26, 4.81, 6.35], [3.25, 6.67, 10.41], [8.72, 1.22, 1.91], [0.67, 0.88, 4.46], [2.16, 4.03, 9.01], [8.65, 9.42, 4.84], [6.05, 3.41, 6.09], [2.53, 6.56, 3.69], [7.33, 3.71, 0.69]], "N": [[10.4, 1.35, 2.72], [5.65, 1.07, 7.16], [8.57, 5.98, 3.67], [7.81, 3.3, 6.54], [3.99, 9.04, 6.67], [9.4, 4.39, 8.97], [1.34, 9.82, 7.95], [5.66, 7.36, 4.26], [2.29, 6.48, 1.85], [10.2, 6.91, 8.21], [4.94, 0.07, 1.95], [9.02, 1.6, 8.78], [9.09, 10.19, 0.75], [8.45, 7.82, 5.74], [5.65, 3.38, 1.25], [2.33, 3.5, 1.81], [1.8, 5.42, 10.08], [7.87, 8.92, 3.19], [1.69, 4.3, 7.21], [0.04, 4.68, 2.06], [10.41, 1.52, 6.18], [2.3, 0.07, 4.66], [4.88, 5.74, 10.07], [1.06, 7.1, 4.6], [3.46, 5.01, 4.45], [9.58, 7.14, 1.08], [5.35, 10.19, 4.54], [3.75, 3.07, 9.52]], "O": [[4.29, 6.28, 6.59], [6.41, 10.22, 9.62], [3.99, 2.04, 3.31], [7.81, 0.5, 5.44], [6.46, 4.86, 5.13], [6.64, 3.68, 9.38], [3.85, 8.54, 0.09], [8.84, 9.52, 8.11], [7.99, 5.29, 0.94], [6.03, 2.27, 4.78], [8.73, 2.66, 0.86], [4.5, 3.62, 6.89], [1.3, 8.53, 10.23], [1.47, 2.95, 4.46], [1.19, 2.69, 9.75], [7.75, 6.88, 8.92], [5.45, 8.04, 8.42], [2.81, 7.3, 8.47], [2.03, 0.58, 0.62], [6.65, 8.15, 0.71], [3.22, 8.23, 3.87], [1.0, 9.07, 2.39], [7.14, 1.21, 2.62], [3.88, 0.31, 8.97], [9.04, 3.16, 4.19], [9.63, 5.23, 6.0], [10.32, 9.71, 4.7], [2.72, 1.66, 6.92]], "Si": [[6.11, 0.86, 5.57], [9.14, 5.75, 2.07], [4.09, 7.61, 7.54], [5.06, 4.04, 10.18], [1.59, 4.96, 1.3]]}}, "density": {"method": "The volume that VASP's r²SCAN+rVV10 gave after the learned potential's quench.", "known_error": "It was 4% from the measured density (root mean square) in 45 oxide glasses and dense films.", "g_per_cm3": 3.02}, "thermal_conductivity": {"method": "Calculated by the harmonic theory of Allen and Feldman, in r²SCAN+rVV10 without spin, by our plane-wave PAW DFT code. That relaxed the cell's atoms again at its volume, to 0.003 eV/Å, and found its force constants by perturbation theory, at 500 eV and Γ. They were interpolated to 4×4×4 wavevectors, with the long-ranged forces of the Born charges. A mode's diffusivity sums its couplings to the others by the heat flux, and we gave that sum's delta function a Gaussian's standard deviation of 1.6 meV, which is four spacings of the lower half of the modes. The modes have Bose–Einstein statistics, and the structure is frozen at every temperature. Anharmonicity, the long free paths of sound waves, any electrons' heat and a film's interfaces are left out.", "known_error": "It usually reads low, and it failed its check on films. For about 55 bulk oxide glasses at room temperature, it gave a median 0.8 of the measured value, and 0.65 to 1.1 for eight in ten. About a quarter of those were measured as diffusivities, which we multiplied by our own heat capacities. For 19 oxide and nitride films the median was 0.8 too, but that range was 0.5 to 1.6, and it predicted the changes between one laboratory's films no better than assuming none. In–Zn and In–Ga–Zn oxides read 0.45 to 0.75, and no oxide of Hf or Zr could be checked. Other temperatures are nearly unchecked, and the cold values can be much lower still, as Si₃N₄'s was at 100 K.", "cautions": ["Some of these results are doubtful; see the notes after them."], "at_300_k_w_per_m_k": 1.52, "along_x_y_and_z_at_300_k_w_per_m_k": [1.6, 1.67, 1.29], "by_temperature_w_per_m_k": {"100 K": 0.56, "150 K": 0.908, "200 K": 1.18, "250 K": 1.37, "300 K": 1.52, "400 K": 1.71, "500 K": 1.81, "600 K": 1.88}, "notes_on_the_results": {"cautions": ["In this cell, halving or doubling the Gaussian changes the value at 100 K by 15%."]}}, "dielectric_response": {"method": "Perturbation theory in r²SCAN+rVV10 by our DFT code, on a shifted 2×2×2 mesh, with the ions' part from the harmonic modes at Γ. One soft mode can dominate that part in a cell.", "known_error": "These weren't themselves checked against measurements. In 356 oxide cells both constants were a median 2% above those of a method in VASP, whose static constant erred by about 25% against measured oxides. That one was 1.6 to 1.8 times too high for five of nine films with much La or Zr, and only 0.4 to 0.6 of the four highest measured constants, those of Nb₂O₅, SrTa₂O₆, LaLuO₃ and a bismuth borate.", "electronic_dielectric_constant": 3.47, "static_dielectric_constant": 8.28, "mean_born_charges_e": {"Al": 2.67, "N": -2.3, "O": -2.05, "Si": 3.0}}, "run_times": ["r²SCAN+rVV10 relaxation, perturbation theory with a field and Allen–Feldman sums in our DFT code (101 atoms): 360 s on 16 vCPUs (AMD EPYC)."]}